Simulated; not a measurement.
{"material": "amorphous SiO₂/largely crystalline HfO₂ with an oxide layer of 75% La and 25% P", "family": "dipole layers between amorphous silica and largely crystalline hafnia", "design": {"dopant": "La", "codopant": "P", "share": 25}, "added_cations_1e14_per_cm2": {"La": 5.44, "P": 1.81}, "method": "Learned potentials made this structure. NEP89 quenched the two films, and PET-MAD relaxed them, and then, with every mass set to 25 u, melted the middle of the stack at 5000 K, held it at 3200 K for 4.5 ps, cooled it to 1400 K in 9 ps and then to 100 K, and relaxed it. r²SCAN at 500 eV (PAW, Γ point, dipole correction) then relaxed it for up to 12 steps, towards 0.12 eV/Å. Atoms tagged 0 stayed where the potentials put them, and those tagged 2 moved as one body. The undoped stacks' and crystalline oxides' values were calculated beforehand in the DFT code, with the same PAW files. A threshold shift is the vacuum step of a blank, which is the same stack with a layer of HfO₂, less this stack's. In trials with P alone, no chain of bonds joined the silica to the hafnia in 3 of 16 cells. The shift of such a cell is that of two separate faces with the oxide between them, and not of a bonded gate stack.", "check_against_measurements": "This method missed its check: for six elements, differences between mean shifts were 0.32 V off, where 0.25 was allowed and predicting no change gives 0.44. That supports a large change's direction, and not its size. The other quantities are unchecked. No measured shift was compared for P.", "limits": "There is no silicon channel, gate metal or fixed charge, and the layer was put at the interface by hand. The potentials have no explicit long-range electrostatics. PET-MAD's energies favour large dipoles more than r²SCAN's do, so it probably exaggerates differences between layers. The slab's free faces can set its gap. The melt's height is fixed by an assumed volume for each oxide, which the added thickness mostly repeats.", "note": "This is one small glass. Its step scatters from glass to glass by 0.6 to 1.2 V, depending on the layer, so only the mean of many is a prediction. A state's shares are as the DFT code divides it among the atoms, and another division would give other shares.", "zero_of_the_shifts": "The blank only adds HfO₂ to HfO₂, which should shift nothing, yet its vacuum step lies 0.26 ± 0.05 V from that of the stack with no layer, for an unknown cause. So the zero of these shifts is unsure by about that much, and those from the blank were mostly more negative than the measured ones.", "threshold_shift_of_all_cells_V": {"mean": -0.515, "standard_error": 0.074, "cells": 128, "mean_from_the_stack_with_no_layer": -0.25}, "r2SCAN": {"vacuum_step_hafnia_less_silica_eV": -0.782, "slab_gap_eV": 4.227, "highest_filled_state_shares": {"Si": 0.0, "O": 0.95, "Hf": 0.05, "La": 0.0, "P": 0.0}, "lowest_empty_state_shares": {"Si": 0.0, "O": 0.48, "Hf": 0.51, "La": 0.02, "P": 0.0}, "threshold_shift_V": -0.485, "largest_force_left_eV_per_angstrom": 0.098, "dopants": {"La": {"effective_coordination_number": 5.4, "oxygen_bond_angstrom": 2.435, "share_of_its_oxygens_on_Si": 0.31, "share_of_its_oxygens_on_Hf": 0.73}, "P": {"effective_coordination_number": 3.97, "oxygen_bond_angstrom": 1.54, "share_of_its_oxygens_on_Si": 0.5, "share_of_its_oxygens_on_Hf": 0.38}}, "Si_O_Si_bridges": 42, "oxygens_on_one_Si": 12, "O_O_bonds": 0}, "structure_from_the_learned_potentials": {"cell_angstrom": [10.5, 10.5, 30.0], "elements": "Si O Si O O O O O O Si O O Si O O O Si O O O Si O O O Si O O O O O Si O Si Si Si Si Si Si O O O O O Si Si O O O Si O O Si O Si Si O O Si O Si O O O O Si O O O O O Si O O O O Hf O O O O Hf O O Hf O Hf Hf O O O O O Hf O Hf O Hf O Hf Hf Hf O Hf O Hf O Hf O Hf O O Hf O O Hf O Hf O O O O O O Hf Hf Hf Hf O O O O Hf O O O O O O O O O Hf O O O La O O P O O La O La La La O O O O La O P O O O", "tags": "1101011001111011100000001111101011110001110010010010100110011011100100011222211212221212111121121112121222112221121122111211122112222222111122121111111111111111111111", "positions_angstrom": [[7.338, 7.35, 9.81], [4.499, 3.378, 12.657], [9.562, 9.841, 6.642], [8.442, 9.632, 13.647], [8.583, 8.67, 6.033], [7.684, 5.775, 10.313], [7.678, 4.128, 12.763], [3.155, 3.699, 8.197], [9.185, 4.072, 5.937], [0.03, 6.282, 12.669], [2.053, 0.201, 10.129], [0.108, 0.654, 14.003], [4.263, 7.133, 10.671], [2.905, 9.26, 7.929], [0.652, 8.708, 9.767], [0.96, 3.275, 14.382], [2.206, 9.241, 9.479], [1.441, 1.63, 7.632], [7.373, 2.01, 6.116], [2.531, 6.176, 7.646], [7.741, 3.559, 6.568], [5.068, 5.57, 7.926], [2.299, 7.861, 5.706], [6.284, 1.317, 8.388], [2.112, 1.675, 10.747], [1.264, 2.774, 9.901], [4.193, 6.772, 14.795], [3.63, 2.074, 10.58], [6.336, 9.876, 15.194], [8.574, 0.166, 7.658], [4.668, 7.754, 13.59], [7.752, 3.458, 8.223], [9.985, 8.789, 10.912], [6.978, 2.645, 9.353], [1.279, 1.789, 13.843], [4.958, 2.508, 11.375], [7.122, 0.737, 7.131], [2.515, 6.272, 6.029], [0.587, 4.054, 7.652], [1.626, 1.797, 12.268], [5.74, 3.284, 10.154], [3.661, 5.759, 10.018], [2.121, 0.061, 5.728], [1.067, 1.28, 6.063], [7.255, 8.855, 14.408], [4.037, 5.784, 5.552], [10.129, 0.573, 5.729], [9.805, 10.297, 11.586], [3.575, 5.255, 8.481], [0.416, 9.106, 7.153], [5.747, 1.231, 11.937], [7.108, 8.424, 6.732], [8.503, 8.279, 10.477], [5.492, 5.781, 6.366], [1.964, 9.177, 6.603], [3.257, 8.346, 10.322], [1.505, 5.917, 13.06], [1.657, 3.068, 8.368], [7.347, 8.009, 8.292], [8.326, 4.541, 11.229], [5.789, 7.527, 10.272], [6.373, 9.893, 6.573], [10.463, 7.781, 12.079], [9.755, 5.169, 11.745], [9.334, 0.334, 13.056], [0.985, 2.749, 5.354], [1.237, 5.369, 5.481], [8.198, 3.076, 10.502], [6.233, 7.219, 6.1], [6.572, 4.59, 6.04], [0.334, 4.105, 6.051], [6.281, 8.016, 13.418], [1.351, 10.26, 16.654], [2.374, 8.146, 22.825], [0.612, 3.212, 24.64], [4.123, 7.032, 23.112], [5.869, 5.625, 22.626], [8.399, 10.051, 16.992], [3.992, 6.726, 20.832], [7.628, 0.405, 24.577], [5.935, 2.256, 20.286], [4.119, 3.216, 24.639], [0.618, 0.403, 24.583], [4.117, 1.781, 23.114], [6.204, 2.136, 18.347], [0.623, 7.029, 23.119], [9.203, 0.527, 20.42], [7.615, 3.215, 24.636], [9.974, 1.222, 18.652], [7.817, 2.017, 21.012], [7.129, 10.389, 19.964], [1.652, 3.056, 17.008], [9.366, 4.365, 24.214], [0.652, 1.414, 20.908], [2.552, 0.335, 20.514], [2.362, 0.369, 22.629], [6.116, 8.984, 20.804], [0.726, 6.855, 20.995], [2.65, 1.252, 16.799], [2.365, 4.364, 24.214], [3.474, 8.121, 19.096], [5.867, 2.896, 22.819], [0.134, 4.237, 16.088], [4.116, 5.656, 24.58], [0.613, 1.778, 23.112], [4.13, 8.464, 24.64], [5.861, 5.929, 19.884], [1.916, 9.303, 19.446], [5.868, 4.366, 24.208], [7.623, 8.465, 24.638], [5.874, 8.149, 22.817], [3.045, 4.883, 17.495], [5.674, 8.065, 19.104], [9.366, 5.625, 22.633], [2.154, 5.538, 20.561], [0.5, 4.258, 20.518], [9.376, 9.617, 24.209], [9.377, 8.146, 22.825], [4.827, 5.617, 18.125], [4.528, 0.95, 16.475], [7.928, 7.701, 15.393], [0.628, 8.462, 24.646], [2.644, 3.995, 19.247], [10.117, 9.866, 17.733], [0.85, 2.847, 19.109], [7.619, 1.781, 23.108], [5.876, 9.614, 24.209], [7.318, 7.197, 20.968], [3.765, 8.753, 17.257], [5.871, 0.372, 22.626], [7.614, 5.657, 24.586], [7.623, 7.032, 23.113], [4.12, 0.405, 24.582], [2.364, 2.893, 22.828], [9.372, 0.372, 22.622], [2.36, 5.62, 22.63], [4.202, 3.965, 16.131], [3.833, 9.122, 13.812], [2.277, 6.515, 18.692], [4.144, 1.621, 21.001], [0.617, 5.654, 24.59], [2.375, 9.614, 24.214], [2.418, 1.4, 18.821], [9.366, 2.899, 22.82], [8.51, 1.782, 13.123], [4.916, 0.916, 14.043], [9.684, 6.472, 14.122], [8.906, 3.586, 14.943], [9.345, 7.074, 15.518], [9.267, 5.892, 16.458], [5.45, 4.09, 20.367], [2.368, 8.243, 15.595], [7.424, 5.28, 18.841], [6.19, 10.18, 17.524], [9.36, 5.856, 19.976], [6.375, 4.025, 17.027], [6.666, 2.708, 14.617], [9.587, 9.282, 19.573], [4.195, 9.518, 20.586], [1.678, 5.567, 16.061], [3.224, 4.731, 13.936], [10.088, 4.016, 18.012], [7.944, 3.049, 13.878], [4.252, 6.867, 12.269], [2.586, 1.326, 14.674], [10.336, 8.12, 16.025]]}, "structure_after_r2SCAN": {"cell_angstrom": [10.5, 10.5, 30.0], "elements": "Si O Si O O O O O O Si O O Si O O O Si O O O Si O O O Si O O O O O Si O Si Si Si Si Si Si O O O O O Si Si O O O Si O O Si O Si Si O O Si O Si O O O O Si O O O O O Si O O O O Hf O O O O Hf O O Hf O Hf Hf O O O O O Hf O Hf O Hf O Hf Hf Hf O Hf O Hf O Hf O Hf O O Hf O O Hf O Hf O O O O O O Hf Hf Hf Hf O O O O Hf O O O O O O O O O Hf O O O La O O P O O La O La La La O O O O La O P O O O", "tags": "1101011001111011100000001111101011110001110010010010100110011011100100011222211212221212111121121112121222112221121122111211122112222222111122121111111111111111111111", "positions_angstrom": [[7.342, 7.27, 9.788], [4.421, 3.041, 12.585], [9.562, 9.841, 6.642], [8.499, 9.447, 13.538], [8.583, 8.67, 6.033], [7.652, 5.68, 10.295], [7.716, 4.0, 12.738], [3.155, 3.699, 8.197], [9.185, 4.072, 5.937], [0.097, 6.114, 12.601], [1.861, 0.112, 10.042], [0.126, 0.496, 13.921], [4.277, 7.098, 10.651], [2.905, 9.26, 7.929], [0.697, 8.475, 9.748], [0.986, 3.09, 14.28], [2.196, 9.154, 9.468], [1.441, 1.63, 7.632], [7.373, 2.01, 6.116], [2.531, 6.176, 7.646], [7.741, 3.559, 6.568], [5.068, 5.57, 7.926], [2.299, 7.861, 5.706], [6.284, 1.317, 8.388], [2.111, 1.565, 10.66], [1.306, 2.766, 9.906], [4.325, 6.49, 14.726], [3.66, 1.799, 10.414], [6.388, 9.625, 15.067], [8.574, 0.166, 7.658], [4.772, 7.512, 13.552], [7.752, 3.458, 8.223], [10.028, 8.623, 10.888], [6.97, 2.616, 9.34], [1.316, 1.604, 13.754], [4.947, 2.265, 11.271], [7.122, 0.737, 7.131], [2.515, 6.272, 6.029], [0.587, 4.054, 7.652], [1.67, 1.654, 12.19], [5.715, 3.204, 10.156], [3.628, 5.748, 10.003], [2.121, 0.061, 5.728], [1.067, 1.28, 6.063], [7.343, 8.63, 14.297], [4.037, 5.784, 5.552], [10.129, 0.573, 5.729], [9.849, 10.152, 11.496], [3.575, 5.255, 8.481], [0.416, 9.106, 7.153], [5.789, 1.011, 11.791], [7.108, 8.424, 6.732], [8.548, 8.13, 10.45], [5.492, 5.781, 6.366], [1.964, 9.177, 6.603], [3.31, 8.354, 10.332], [1.591, 5.748, 12.905], [1.657, 3.068, 8.368], [7.347, 8.009, 8.292], [8.326, 4.45, 11.198], [5.797, 7.473, 10.234], [6.373, 9.893, 6.573], [10.467, 7.645, 12.099], [9.775, 5.055, 11.66], [9.363, 0.176, 12.96], [0.985, 2.749, 5.354], [1.237, 5.369, 5.481], [8.194, 2.986, 10.47], [6.233, 7.219, 6.1], [6.572, 4.59, 6.04], [0.334, 4.105, 6.051], [6.381, 7.759, 13.318], [1.444, 9.964, 16.522], [2.468, 7.657, 22.697], [0.705, 2.724, 24.512], [4.217, 6.544, 22.984], [5.962, 5.137, 22.498], [8.45, 9.793, 16.82], [4.083, 6.274, 20.721], [7.721, -0.083, 24.449], [6.018, 1.823, 20.191], [4.213, 2.728, 24.51], [0.711, -0.085, 24.455], [4.211, 1.293, 22.986], [6.269, 1.659, 18.253], [0.717, 6.541, 22.99], [9.282, 0.086, 20.287], [7.709, 2.727, 24.508], [10.008, 0.883, 18.545], [7.905, 1.558, 20.889], [7.225, 9.916, 19.854], [1.644, 2.735, 16.888], [9.459, 3.876, 24.085], [0.736, 0.958, 20.788], [2.62, -0.067, 20.375], [2.455, -0.12, 22.5], [6.187, 8.545, 20.702], [0.829, 6.42, 20.877], [2.712, 0.976, 16.676], [2.459, 3.876, 24.085], [3.546, 7.709, 19.017], [5.961, 2.408, 22.69], [0.171, 3.986, 16.009], [4.209, 5.168, 24.452], [0.707, 1.29, 22.983], [4.223, 7.976, 24.512], [5.959, 5.507, 19.75], [1.993, 8.902, 19.323], [5.962, 3.878, 24.079], [7.716, 7.976, 24.51], [5.967, 7.66, 22.689], [3.097, 4.52, 17.388], [5.745, 7.624, 19.006], [9.46, 5.136, 22.504], [2.245, 5.098, 20.45], [0.586, 3.83, 20.423], [9.47, 9.129, 24.081], [9.47, 7.658, 22.697], [4.893, 5.2, 18.006], [4.569, 0.59, 16.356], [8.022, 7.461, 15.263], [0.722, 7.973, 24.518], [2.719, 3.589, 19.111], [10.165, 9.561, 17.543], [0.891, 2.465, 18.991], [7.712, 1.292, 22.979], [5.97, 9.126, 24.08], [7.408, 6.734, 20.836], [3.866, 8.363, 17.192], [5.964, -0.116, 22.498], [7.708, 5.169, 24.457], [7.717, 6.544, 22.984], [4.214, -0.083, 24.454], [2.458, 2.404, 22.7], [9.465, -0.117, 22.494], [2.453, 5.132, 22.502], [4.197, 3.558, 16.008], [3.923, 8.869, 13.789], [2.344, 6.116, 18.598], [4.23, 1.181, 20.873], [0.711, 5.165, 24.462], [2.468, 9.126, 24.086], [2.469, 1.028, 18.693], [9.459, 2.411, 22.692], [8.537, 1.621, 12.991], [4.949, 0.689, 13.936], [9.812, 6.179, 14.094], [8.917, 3.339, 14.894], [9.416, 6.815, 15.456], [9.314, 5.657, 16.419], [5.546, 3.652, 20.208], [2.457, 7.956, 15.532], [7.497, 4.847, 18.696], [6.228, 9.773, 17.411], [9.461, 5.472, 19.796], [6.396, 3.563, 16.951], [6.68, 2.484, 14.493], [9.671, 8.889, 19.345], [4.272, 9.096, 20.472], [1.745, 5.28, 15.962], [3.246, 4.492, 13.856], [10.15, 3.726, 17.94], [7.97, 2.857, 13.793], [4.293, 6.715, 12.213], [2.618, 1.109, 14.565], [10.41, 7.86, 15.958]]}, "run_times": ["melt and quench of 2 cells with the learned potential PET-MAD, 64 runs (166 atoms): 2,518 to 6,995 s each on 4 vCPUs (AMD EPYC, Intel Xeon).", "r²SCAN relaxation, 128 runs (166 atoms): 120 to 967 s each on 16 vCPUs (AMD EPYC, Intel Xeon).", "HSE06 single point, 4 runs (166 atoms): 465 to 1,938 s each on 16 vCPUs (AMD EPYC, Intel Xeon)."]}